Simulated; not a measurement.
{"molecule": "Nb(SH)4", "what": "The cross section and rate for the ionisation of tetrakis(sulfanyl)niobium by electrons, with its polarisability, in the gas", "formula": "H4NbS4", "ligands": {"SH": "sulfanyl"}, "about": "Each species is calculated as one molecule in vacuum, in its lowest form found. Molecules are chosen to fill series, and some have never been made.", "series": ["The ions of M(SH)4, in the gas", "The ions of NbX4, in the gas", "The ions of Nb(SH)ₙ, in the gas"], "method": {"structure": "The lowest form found of the neutral, a doublet, from starts that the learned potential OrbMol-v2 proposed. It was relaxed in ωB97X-D3(BJ), in PySCF.", "cross_section": "The binary-encounter-Bethe (BEB) model of Kim and Rudd (Phys. Rev. A 50, 3954), a formula with no fitted constant, on the binding and kinetic energies of Hartree–Fock orbitals from PySCF 2.15.1. Those are in def2-TZVP. The level with the largest share (74%) of the orbital that ωB97X-D3(BJ)'s ion lacks is moved to ωB97M-V's vertical ionisation energy, as is any that lies above that, and the others keep Hartree–Fock's energies, which are often too deep. The rates depend strongly on those levels, so they're rougher than the peak. It's the total over all the ions that a collision gives, but leaves out excitation followed by autoionisation. Orbitals of like energies are listed together. Atoms beyond Ne have that basis uncontracted, and SBKJC core potentials, after Huo and Kim (Chem. Phys. Lett. 319, 576). Ionisation from those cores is left out.", "on_G₀W₀'s_levels": "The same sum, on ωB97X-D3(BJ)'s orbitals in that basis, with their binding energies from PySCF's G₀W₀ (density-fitted, by analytic continuation), and with no level moved. Each estimates a band of the photoelectron spectrum, without spin–orbit coupling, though beyond about 20 eV a real band often breaks up into satellites. Levels that DFT puts deeper than 40 eV only keep DFT's energies, and are marked so. A level's make-up is Löwdin's, in the free atoms' orbitals. Each spin has levels of its own, which only roughly stand for the ion's multiplets.", "dipole_and_polarisability": "ωB97M-V without its VV10 term, in PySCF, with all electrons in x2c-TZVPPall and diffuse functions. The polarisability is the electronic part alone, from the dipole in small static fields."}, "checks_against_measurements": ["On 1 measured peak cross section of a transition metal's compound, BEB on Hartree–Fock's levels is off by 0.30 Å² (2.0%), but that is too few to judge. BEB on G₀W₀'s levels is off by 9.7%.", "The rates, and the cross sections away from the peak, aren't checked.", "On 23 measured first photoelectron bands of transition metals' compounds (mostly closed shells), G₀W₀ is off by a mean of 0.25 eV (2.6%) and at most 0.7 eV, which passes the limit of 5% that was set beforehand. Their deeper levels aren't checked.", "On 16 measured polarisabilities (of hydrides, halides, three metallocenes and OsO4), ωB97M-V is off by a mean of 0.31 Å³ (3.6%), which passes the limit of 6% that was set beforehand, as do its trends. It had no case like this one, so this counts as unchecked."], "vertical_ionisation_energy_eV": {"ωB97M-V": 7.9, "PBE0-D3(BJ)": 7.79, "r²SCAN-D4": 7.61, "B2GP-PLYP-D3(BJ)": 7.57, "CCSD(T)": 7.71}, "Hartree–Fock_orbitals_[binding_eV,kinetic_eV,electrons]": [[9.9, 19.9, 1], [10.1, 19.0, 1], [10.4, 38.3, 1, "moved to the ionisation energy"], [10.8, 21.4, 1], [10.9, 17.8, 2], [11.1, 17.4, 1], [11.9, 19.0, 2], [12.0, 23.1, 3], [12.2, 23.4, 3], [12.4, 19.5, 1], [12.6, 24.2, 1], [15.1, 19.9, 3], [15.4, 19.1, 4], [16.1, 21.0, 1], [26.0, 13.4, 6], [26.4, 11.9, 2], [46.8, 45.4, 2], [48.0, 45.4, 2], [49.1, 45.0, 2], [77.4, 31.0, 2]], "BEB_cross_section_Å²": {"8 eV": 0.0102, "10 eV": 0.231, "12 eV": 1.09, "15 eV": 4.08, "20 eV": 9.14, "30 eV": 15.2, "50 eV": 19.3, "70 eV": 19.7, "100 eV": 18.6, "200 eV": 14.1, "500 eV": 7.97, "1000 eV": 4.76}, "its_peak": {"eV": 64, "Å²": 19.8}, "BEB_rate_coefficient_for_Maxwellian_electrons_m³_per_s": {"kT = 2 eV": {"value": 7.2e-16, "with_the_methods'_highest_and_lowest_ionisation_energies": [7.2e-16, 7.7e-16]}, "kT = 3 eV": {"value": 5.4e-15, "with_the_methods'_highest_and_lowest_ionisation_energies": [5.4e-15, 5.6e-15]}, "kT = 5 eV": {"value": 3.3e-14, "with_the_methods'_highest_and_lowest_ionisation_energies": [3.3e-14, 3.3e-14]}, "kT = 10 eV": {"value": 1.6e-13, "with_the_methods'_highest_and_lowest_ionisation_energies": [1.6e-13, 1.6e-13]}}, "on_G₀W₀'s_levels": {"G₀W₀_levels_[binding_eV,kinetic_eV,electrons,make-up]": [[7.9, 43.5, 1, "74% Nb 4d"], [9.5, 19.5, 2, "98% S 3p"], [10.1, 18.4, 2, "94% S 3p"], [10.4, 17.8, 2, "96% S 3p"], [11.1, 19.8, 2, "71% S 3p, 28% Nb 4d"], [11.1, 24.1, 3, "77% S 3p"], [11.3, 24.1, 3, "74% S 3p"], [11.5, 21.5, 2, "78% S 3p"], [14.0, 20.1, 3, "57% S 3p, 25% H 1s"], [14.3, 19.1, 4, "57% S 3p, 24% H 1s"], [14.6, 19.7, 1, "51% S 3p, 21% H 1s"], [22.1, 13.5, 6, "73% S 3s"], [22.4, 12.0, 2, "68% S 3s"], [42.3, 45.2, 3, "98% Nb 4p", "DFT's"], [43.1, 45.0, 3, "98% Nb 4p", "DFT's"], [67.9, 31.1, 2, "97% Nb 4s", "DFT's"]], "BEB_cross_section_Å²": {"8 eV": 0.0049, "10 eV": 0.295, "12 eV": 1.94, "15 eV": 5.66, "20 eV": 11.3, "30 eV": 18.1, "50 eV": 22.3, "70 eV": 22.5, "100 eV": 21.0, "200 eV": 15.7, "500 eV": 8.82, "1000 eV": 5.24}, "its_peak": {"eV": 60, "Å²": 22.7}, "BEB_rate_coefficient_for_Maxwellian_electrons_m³_per_s": {"kT = 2 eV": 1e-15, "kT = 3 eV": 7.3e-15, "kT = 5 eV": 4.2e-14, "kT = 10 eV": 1.9e-13}, "agreement": "Its first level, at 7.94 eV, is 1% above ωB97M-V's vertical ionisation energy. Its peak is 15% above that on Hartree–Fock's levels, and its rate at kT = 3 eV is 35% above theirs."}, "in_ωB97M-V": {"dipole_moment_D": 1.23, "mean_polarisability_Å³": 20.2}, "atoms_in_ωB97X-D3(BJ)_Å": "Nb 0.000 0.000 0.000; S -1.907 1.284 0.382; H -1.963 1.119 1.715; S 1.706 0.685 1.435; H 1.660 1.999 1.155; S -0.372 -2.278 0.397; H 0.250 -2.278 1.588; S 0.617 0.260 -2.226; H 1.603 -0.655 -2.246", "run_times": ["ωB97X-D3(BJ) relaxations of a neutral species, with its vibrations, and its single points in four functionals and with spin–orbit coupling, and its ions at that structure, its Hartree–Fock orbitals and its dipole in small fields, in PySCF (9 atoms): 1,158 s on 8 vCPUs (Intel Xeon).", "ωB97X-D3(BJ) single points of a neutral and its cation, with the neutral's Hartree–Fock orbitals and G0W0 levels, in PySCF (9 atoms): 162 s on 4 vCPUs (AMD EPYC)."]}